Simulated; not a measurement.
{"material": "I-42d AgInS₂(103) on I4/mmm XeF₂(110)", "family": "junctions of semiconductors and insulators", "design": {"substrate": "XeF2", "film": "AgInS2", "fit": 1}, "method": "One abrupt interface between two stoichiometric slabs in vacuum, at 0 K, with the film strained to the substrate. Indices are on the axes of each space group's standard setting. Each crystal was relaxed beforehand in r²SCAN+rVV10 in VASP. The learned potential PET-MAD ranked its faces and endings, and with D3 chose the arrangement, and but for magnetic metals and some other magnets set the film's thinning and inner displacements and each slab's far face, which DFT holds as they are. r²SCAN+rVV10 in our DFT code (PAW, 480 eV, dipole correction) relaxed up to 6 Å on each side of the interface, and the same atoms of each slab alone, for up to three pairs of endings. The values are those of the pair with the highest work of separation less the cost of its two cuts, which is the potential's less what the bare slabs gain in DFT. Band edges are those of the unstrained bulk crystals in HSE06, plus any spin–orbit shift from r²SCAN in VASP, lined up by the atoms' potentials in each slab's middle, and followed to the interface along any field there.", "check_against_measurements": {"summary": "The valence offsets were compared with published measurements on 103 pairs, whatever face was measured, and the conduction offsets on 40, many of them derived from measured gaps. They were 0.91 and 0.93 eV off (root mean square). Half of the valence offsets were within 0.38 eV, but 19 missed by over 1 eV, and the worst by 3.9 eV. Sorted afterwards, those with a face that is said to be made neutral by a partly filled plane, or with a warning of a field, did no better than predicting no change, and those with a gap of over 6 eV were about 1.2 eV off. The work and the dipole are unchecked. About a fifth of the library was added after this comparison: most of its magnets, ordered alloys and semimetals, every crystal of over 24 atoms, and those with Pr, Nd or a noble gas.", "properties": {"valence offset": {"bar": "missed, with a mean error in a change of 0.92 eV, against a bar of 0.35 and 1.76 for predicting no change", "least_change_taken_as_resolved": "0.95 eV"}, "conduction offset": {"bar": "missed, with a mean error in a change of 0.70 eV, against a bar of 0.35 and 1.42 for predicting no change", "least_change_taken_as_resolved": "0.95 eV"}}}, "known_limit": "Our DFT code often warns that a k-mesh, which is shifted off Γ, lacks the crystal's symmetry. For 107 bulk crystals with that warning, the HSE06 gaps were within 0.1 eV of VASP's. Its effect on the slabs is untested.", "warnings": ["Nothing tests how far the two crystals would react in time, or whether this interface could be grown. Other faces, endings or oxygen contents can give very different values."], "caution": "Some of these results are doubtful; see the notes after them.", "substrate": {"formula": "XeF2", "space_group": "I4/mmm", "lattice_lengths_A": [4.113, 4.113, 7.028], "face": "(110)", "cells_in_the_ending": 1, "outer_planes_before_relaxing": "XeF₂, XeF₂ at 2.9 Å", "on_the_relaxed_bare_face": "each element's outermost atom lies at a depth of 0.0 Å for F and 0.0 Å for Xe", "hse06_gap_eV": 3.88, "r2scan_rvv10_gap_without_spin_orbit_coupling_eV": 2.94, "spin_orbit_coupling_included": true, "bare_ionisation_energy_eV": 7.85, "bare_electron_affinity_eV": 3.97}, "film": {"formula": "AgInS2", "space_group": "I-42d", "lattice_lengths_A": [5.877, 5.877, 11.228], "face": "(103)", "cells_in_the_ending": 1, "outer_planes_before_relaxing": "S, In at 0.4 Å, S at 0.8 Å, In at 1.2 Å", "on_the_relaxed_bare_face": "each element's outermost atom lies at a depth of 0.0 Å for S, 1.2 Å for In and 2.2 Å for Ag", "note": "The lattice lengths are the unstrained crystal's, and the bare levels the strained film's.", "hse06_gap_eV": 1.45, "r2scan_rvv10_gap_without_spin_orbit_coupling_eV": 0.78, "spin_orbit_coupling_included": true, "bare_ionisation_energy_eV": 6.86, "bare_electron_affinity_eV": 5.41}, "fit": "1 cell of AgInS₂(103) on 3 of XeF₂(110), with [010] along [1-10], in 61.3 Å² and 119 atoms; the film is strained by +0.9% and −1.0% in the plane and +0.3% along its normal", "values": {"valence_offset_eV": 2.29, "conduction_offset_eV": -0.13, "work_of_separation_J_per_m2": 0.35, "shortest_distance_across_A": 2.16, "interface_dipole_eV": 1.31, "alignment": "between types I and II, as the two conduction edges are nearly level"}, "standard_errors": {}, "definitions": {"valence_offset_eV": "The film's valence edge less the substrate's.", "conduction_offset_eV": "The film's conduction edge less the substrate's.", "work_of_separation_J_per_m2": "The energy to part the interface into two relaxed slabs, with the film still strained.", "shortest_distance_across_A": "The shortest distance between an atom of the substrate and one of the film.", "interface_dipole_eV": "How far joining raises the film's levels against the substrate's, from where a common vacuum level puts them."}, "search": ["the learned potential PET-MAD, with D3's dispersion, relaxed 32 placings of 2 pairs of endings, and has a work of separation of 0.51 J/m² for this one", "XeF₂ ends, before relaxing and in one cell of its face, in XeF₂, XeF₂ at 2.9 Å", "AgInS₂ ends, before relaxing and in one cell of its face, in S, In at 0.4 Å, S at 0.8 Å, In at 1.2 Å"], "other_endings": ["in the same DFT with AgInS₂ ending in Ag, S at 0.4 Å, Ag at 0.8 Å, S at 1.2 Å, which ranks 0.15 J/m² behind: valence offset +1.75 eV, conduction offset −0.67 eV, dipole +0.36 eV and work of separation 0.19 J/m², with a bare ionisation energy of 6.46 eV for AgInS₂ and Ag–F nearest across (its joined cell's furthest atom, of F, moved 1.00 Å)"], "bonding": "shortest distance across 2.16 Å (In–F, the film's atom first); contacts within 1.17 times their covalent radii and 0.7 Å of both atoms' shortest: In–F 3.3 per nm² at 2.16–2.19 Å", "structure": {"cell_A": [[3.708, 4.481, 0.0], [-9.975, 4.481, 0.0], [0.0, 0.0, 56.0]], "symbols": "Xe F F Xe F F Xe F F Xe F F Xe F F Xe F F Xe F F Xe F F Xe F F Xe F F Xe F F Xe F F Xe F F Xe F F Xe F F Xe F F Xe F F Xe F F Xe F F Xe F F Xe F F Ag S Ag S In S In S Ag S Ag S In S In S Ag S Ag S In S In S Ag S Ag S In S In S Ag S Ag S In S In S Ag S Ag S In S In S Ag S Ag S In S In S", "substrate_atoms": 63, "positions_from_the_learned_potential_A": [[-0.86, 4.48, 7.13], [-2.42, 5.78, 7.12], [-4.71, 7.67, 7.09], [-3.57, 6.72, 10.14], [-5.13, 8.02, 10.12], [-2.0, 5.43, 10.12], [-0.85, 4.48, 13.11], [-2.41, 5.77, 13.11], [-4.71, 7.67, 13.11], [-3.56, 6.72, 16.02], [-5.12, 8.01, 16.02], [-2.0, 5.43, 16.02], [-0.85, 4.48, 18.93], [-2.41, 5.77, 18.93], [-4.71, 7.67, 18.93], [-3.6, 6.7, 21.95], [-5.16, 8.02, 21.91], [-2.04, 5.41, 22.14], [-5.39, 4.24, 24.78], [-1.82, 6.08, 26.93], [-8.48, 3.82, 26.31], [-5.42, 4.48, 7.13], [-6.98, 5.78, 7.12], [0.7, 3.19, 7.09], [1.85, 2.24, 10.14], [0.29, 3.54, 10.12], [-6.56, 5.43, 10.12], [-5.41, 4.48, 13.11], [-6.97, 5.77, 13.11], [0.71, 3.19, 13.11], [1.85, 2.24, 16.02], [0.3, 3.53, 16.02], [-6.56, 5.43, 16.02], [-5.41, 4.48, 18.93], [-6.97, 5.77, 18.93], [0.71, 3.19, 18.93], [1.84, 2.25, 21.94], [0.31, 3.56, 21.83], [-6.58, 5.41, 22.09], [3.38, 4.35, 25.19], [-6.83, 5.66, 25.09], [-0.84, 2.91, 24.36], [-0.0, 0.0, 7.13], [-1.57, 1.3, 7.12], [-3.86, 3.19, 7.09], [-2.71, 2.24, 10.14], [-4.28, 3.54, 10.12], [-1.15, 0.95, 10.12], [-0.0, 0.0, 13.11], [-1.56, 1.29, 13.11], [-3.86, 3.19, 13.11], [-2.71, 2.24, 16.02], [-4.27, 3.53, 16.02], [-1.15, 0.95, 16.02], [-0.0, 0.0, 18.93], [-1.56, 1.29, 18.93], [-3.86, 3.19, 18.93], [-2.69, 2.21, 21.84], [-4.29, 3.5, 21.89], [-1.09, 0.96, 21.84], [-1.3, 4.43, 25.54], [1.63, 4.75, 24.34], [-3.95, 2.8, 24.67], [-5.96, 3.29, 48.07], [-5.96, 5.48, 48.91], [-8.23, 5.78, 47.84], [0.66, 3.5, 48.4], [-1.28, 3.65, 47.09], [-2.5, 5.77, 46.83], [-5.02, 6.11, 46.78], [-5.56, 8.51, 46.29], [1.76, 3.95, 46.19], [-2.28, 2.06, 45.53], [-4.75, 2.46, 44.99], [-5.57, 4.81, 44.71], [-8.01, 4.83, 44.32], [1.38, 2.75, 43.96], [-1.05, 2.9, 43.53], [-1.63, 5.26, 43.1], [-4.14, 5.48, 42.73], [-4.76, 7.92, 42.33], [2.71, 3.57, 41.93], [-1.65, 1.52, 41.56], [-0.38, 6.12, 41.14], [-4.74, 3.99, 40.75], [-7.17, 4.19, 40.36], [-7.75, 6.55, 39.93], [-0.29, 2.29, 39.56], [-0.9, 4.73, 39.17], [-3.42, 4.86, 38.76], [-4.07, 7.3, 38.4], [-6.5, 7.41, 37.98], [-0.89, 0.8, 37.59], [0.39, 5.48, 37.2], [-3.9, 3.36, 36.77], [-6.41, 3.58, 36.4], [-7.03, 6.02, 36.0], [0.44, 1.68, 35.6], [-0.22, 4.11, 35.23], [-2.65, 4.22, 34.82], [-3.3, 6.57, 34.42], [-5.74, 6.78, 34.03], [-0.05, 0.18, 33.6], [1.15, 4.88, 33.23], [-3.18, 2.83, 32.84], [-5.67, 2.94, 32.43], [-6.38, 5.35, 32.13], [-8.81, 5.52, 31.62], [0.57, 3.41, 31.27], [-1.85, 3.49, 30.81], [-2.48, 5.88, 30.5], [-4.96, 6.28, 30.25], [-5.61, 8.62, 29.67], [1.86, 4.23, 29.06], [-2.49, 2.23, 28.8], [-4.91, 2.53, 28.74], [-5.51, 4.82, 28.23], [-7.89, 5.19, 27.88], [1.01, 2.73, 27.33]], "relaxed_positions_A": [[-0.86, 4.48, 7.13], [-2.42, 5.78, 7.12], [-4.71, 7.67, 7.09], [-3.57, 6.72, 10.14], [-5.13, 8.02, 10.12], [-2.0, 5.43, 10.12], [-0.85, 4.48, 13.11], [-2.41, 5.77, 13.11], [-4.71, 7.67, 13.11], [-3.56, 6.72, 16.02], [-5.12, 8.01, 16.02], [-2.0, 5.43, 16.02], [-0.85, 4.48, 18.93], [-2.41, 5.77, 18.93], [-4.71, 7.67, 18.93], [-3.6, 6.69, 21.88], [-5.14, 7.98, 21.89], [-2.06, 5.4, 21.97], [-5.38, 4.26, 24.7], [-1.84, 6.14, 26.95], [-8.38, 3.89, 26.3], [-5.42, 4.48, 7.13], [-6.98, 5.78, 7.12], [0.7, 3.19, 7.09], [1.85, 2.24, 10.14], [0.29, 3.54, 10.12], [-6.56, 5.43, 10.12], [-5.41, 4.48, 13.11], [-6.97, 5.77, 13.11], [0.71, 3.19, 13.11], [1.85, 2.24, 16.02], [0.3, 3.53, 16.02], [-6.56, 5.43, 16.02], [-5.41, 4.48, 18.93], [-6.97, 5.77, 18.93], [0.71, 3.19, 18.93], [1.83, 2.25, 21.93], [0.31, 3.55, 21.83], [-6.61, 5.42, 21.98], [3.42, 4.36, 25.25], [-6.79, 5.68, 24.85], [-0.85, 2.91, 24.47], [-0.0, 0.0, 7.13], [-1.57, 1.3, 7.12], [-3.86, 3.19, 7.09], [-2.71, 2.24, 10.14], [-4.28, 3.54, 10.12], [-1.15, 0.95, 10.12], [0.0, 0.0, 13.11], [-1.56, 1.29, 13.11], [-3.86, 3.19, 13.11], [-2.71, 2.24, 16.02], [-4.27, 3.53, 16.02], [-1.15, 0.95, 16.02], [0.0, 0.0, 18.93], [-1.56, 1.29, 18.93], [-3.86, 3.19, 18.93], [-2.68, 2.2, 21.84], [-4.27, 3.46, 21.85], [-1.1, 0.96, 21.8], [-1.28, 4.45, 25.65], [1.65, 4.62, 24.36], [-3.95, 2.84, 24.64], [-5.95, 3.26, 48.09], [-5.95, 5.45, 48.93], [-8.22, 5.75, 47.86], [0.66, 3.47, 48.42], [-1.27, 3.62, 47.11], [-2.49, 5.74, 46.85], [-5.01, 6.08, 46.8], [-5.55, 8.48, 46.31], [1.77, 3.92, 46.21], [-2.27, 2.03, 45.55], [-4.74, 2.43, 45.01], [-5.56, 4.78, 44.73], [-8.0, 4.8, 44.34], [1.39, 2.72, 43.98], [-1.04, 2.87, 43.55], [-1.62, 5.23, 43.12], [-4.13, 5.45, 42.75], [-4.75, 7.89, 42.35], [2.72, 3.54, 41.95], [-1.64, 1.49, 41.58], [-0.37, 6.09, 41.16], [-4.73, 3.96, 40.77], [-7.16, 4.16, 40.38], [-7.74, 6.52, 39.95], [-0.28, 2.26, 39.58], [-0.9, 4.7, 39.19], [-3.41, 4.83, 38.78], [-4.06, 7.27, 38.42], [-6.49, 7.38, 38.0], [-0.88, 0.77, 37.61], [0.4, 5.45, 37.22], [-3.89, 3.34, 36.79], [-6.4, 3.55, 36.42], [-7.02, 5.99, 36.02], [0.45, 1.65, 35.62], [-0.21, 4.08, 35.25], [-2.64, 4.19, 34.83], [-3.29, 6.54, 34.44], [-5.73, 6.75, 34.05], [-0.04, 0.15, 33.62], [1.16, 4.85, 33.25], [-3.17, 2.8, 32.86], [-5.67, 2.94, 32.47], [-6.36, 5.35, 32.12], [-8.8, 5.5, 31.66], [0.58, 3.39, 31.25], [-1.85, 3.48, 30.84], [-2.5, 5.88, 30.52], [-4.98, 6.26, 30.2], [-5.66, 8.62, 29.69], [1.76, 4.26, 29.06], [-2.5, 2.27, 28.8], [-4.91, 2.56, 28.81], [-5.51, 4.82, 28.16], [-7.91, 5.21, 27.98], [1.07, 2.73, 27.26]], "largest_force_eV_per_A": 0.061}, "notes_on_the_results": {"warnings": ["The joined cell has rearranged, moving an atom of F in XeF₂ by 2.3 Å, and another search could end elsewhere.", "XeF₂ relaxed to a volume 9% under that of the measured structure from which it started."]}, "run_times": ["structure search with the learned potential PET-MAD and D3 (119 atoms): 444 s on 16 vCPUs (Intel Xeon).", "r²SCAN+rVV10 potentials and edges of a bulk crystal in our DFT code, 2 runs (3 to 8 atoms): 5 to 7 s each on 16 vCPUs (AMD EPYC).", "HSE06 band edges of a bulk crystal in our DFT code, 2 runs (3 to 8 atoms): 7 to 20 s each on 16 vCPUs (AMD EPYC).", "r²SCAN+rVV10 relaxation of a slab in our DFT code, 5 runs (56 to 119 atoms): 99 to 520 s each on 16 vCPUs (Intel Xeon).", "r²SCAN+rVV10 single point of a slab in our DFT code, 5 runs (56 to 119 atoms): 37 to 197 s each on 16 vCPUs (Intel Xeon)."]}